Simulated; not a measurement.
{"formula": "Y8Ge3PS4", "space_group": "R-3m", "property": "electric field gradients and quadrupole couplings", "method": {"name": "r²SCAN", "program": "dft", "known_error": "In our tests on 74 crystals, 83 quadrupole couplings of various elements lay typically 10% from the measured ones, and within 25% four times in five, though small ones can be far off."}, "notes": ["The gradients are for atoms at rest. Vzz is the tensor's principal value of largest size. A coupling is the size of eQVzz/h, for the isotope's tabulated quadrupole moment Q (Stone, IAEA, INDC(NDS)-0833, 2021). A site's number counts its element's sites in the structure's order."], "caution": "Some of these results are doubtful; see the notes after them.", "structure": {"cell": {"a": 8.082, "c": 19.738}, "sites": [["Y", "6c", 0, 0, 0.2489], ["Y", "18h", 0.1663, 0.8337, 0.5811], ["Ge", "9d", 0.5, 0, 0.5], ["P", "3b", 0, 0, 0.5], ["S", "3a", 0, 0, 0], ["S", "9e", 0.5, 0, 0]], "relaxed_in": "r²SCAN", "starting_structure": "a calculated one from the Alexandria database"}, "values": {"sites": {"Y1": {"Vzz_1e21_V_per_m2": 0.95, "asymmetry": 0.0}, "Y2": {"Vzz_1e21_V_per_m2": 1.85, "asymmetry": 0.54}, "Ge": {"Vzz_1e21_V_per_m2": 0.61, "asymmetry": 0.32, "isotope": "73Ge", "quadrupole_coupling_size_MHz": 2.89, "highest_NQR_line_MHz": 0.477}, "P": {"Vzz_1e21_V_per_m2": 1.04, "asymmetry": 0.0}, "S1": {"Vzz_1e21_V_per_m2": -1.65, "asymmetry": 0.0, "Vzz_axis": "along c", "isotope": "33S", "quadrupole_coupling_size_MHz": 2.77, "highest_NQR_line_MHz": 1.38}, "S2": {"Vzz_1e21_V_per_m2": -1.67, "asymmetry": 0.26, "Vzz_axis": "at 41° to its shortest bond (to Y)", "isotope": "33S", "quadrupole_coupling_size_MHz": 2.8, "highest_NQR_line_MHz": 1.42}}}, "ground_state": {"method": "r²SCAN", "program": "dft", "energy_above_hull_meV_per_atom": 18, "magnetic_order": "none"}, "notes_on_the_results": {"notes": ["By Löwdin's projections, S1's p orbital along the axis of Vzz holds 1.61 electrons, and the two across it 1.60 each on average; S2's p orbital along the axis of Vzz holds 1.61 electrons, and the two across it 1.60 each on average. These counts move charge from anions to cations, so they compare only between sites with like neighbours, and to about 0.03 electron. In our tests an imbalance of under 0.2 electron followed the gradient poorly.", "At Y1, Y2, Ge and P, a coarser mesh of k-points may change the gradient by up to a quarter, or by 0.04 × 10²¹ V/m² where it is small."]}, "run_times": {"this_property": ["r²SCAN single point with electric field gradients (16 atoms, 8×8×8 k-mesh): 9 s on 16 vCPUs (AMD EPYC).", "r²SCAN single point with electric field gradients (16 atoms, 6×6×6 k-mesh): 28 s on 4 vCPUs (AMD EPYC).", "r²SCAN single point (16 atoms, 676 k-points): 35 s on 16 vCPUs (AMD EPYC).", "Together these used 14 vCPU-minutes."]}}